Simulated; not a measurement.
{"formula": "Ba3Si2B6O16", "space_group": "P-1", "property": "point defect", "of": {"defect": "O vacancy", "site": ["O", "2i", 0.3655, 0.9451, 0.2048]}, "method": {"name": "r²SCAN supercell at one k-point, searched from several starting structures in PBEsol, corrected for its size, and set against HSE06's band edges", "program": "VASP 6.6.1, with our DFT code for the band edges and the permittivity, and pydefect 0.10.1 for the correction", "known_error": "Seven anion vacancies' levels were 0.6 eV from measured ones on average; formation energies were 0.5 eV off for Schottky and Frenkel pairs, nearly all in halides, and a like calculation of neutral oxygen vacancies was 0.8 eV off."}, "notes": ["The remaining notes are on the crystal's structure and ground state.", "The gap in r²SCAN is typically 20 to 30% too narrow, by our tests."], "caution": "Some of these results are doubtful; see the notes after them.", "structure": {"cell": {"a": 5.032, "b": 7.572, "c": 8.547, "alpha": 77.17, "beta": 77.73, "gamma": 87.36}, "sites": [["Ba", "1a", 0, 0, 0], ["Ba", "2i", 0.1211, 0.5798, 0.7341], ["Si", "2i", 0.2589, 0.1738, 0.5595], ["B", "2i", 0.3167, 0.7597, 0.296], ["B", "2i", 0.469, 0.3047, 0.9755], ["B", "2i", 0.4787, 0.0916, 0.253], ["O", "2i", 0.0287, 0.7267, 0.3888], ["O", "2i", 0.2003, 0.3242, 0.9943], ["O", "2i", 0.2786, 0.972, 0.6724], ["O", "2i", 0.2847, 0.1783, 0.3665], ["O", "2i", 0.3551, 0.6391, 0.1784], ["O", "2i", 0.3655, 0.9451, 0.2048], ["O", "2i", 0.4041, 0.7715, 0.8954], ["O", "2i", 0.4987, 0.7057, 0.4147]], "relaxed_in": "r²SCAN", "starting_structure": "a measured one from the Crystallography Open Database"}, "values": {"host_band_gap_eV": 7.37, "stable_charges": [2, 0], "further_charges_may_be_stable": true, "transition_levels": [{"charges": "+2/0", "above_valence_band_eV": 3.48, "below_conduction_band_eV": 3.89}], "formation_energy_with_fermi_level_at_valence_band_top_eV": {"+2": -5.16, "+1": -1.29, "0": 1.81}, "formation_energy_with_fermi_level_in_mid_gap_eV": 1.81, "growth_for_these_energies": {"favours_the_defect": "most", "chemical_potentials_from_elements_at_0_K_eV": {"O": -4.42}, "in_equilibrium_with": ["solid BaSiO₃ from the Materials Project", "solid BaB₆ from the Materials Project"]}, "opposite_growth": {"chemical_potentials_from_elements_at_0_K_eV": {"O": -1.1}, "in_equilibrium_with": ["O₂ gas at 1000 K and 1 bar"], "adds_to_formation_energy_eV": 3.32}, "capture_of_a_carrier": {"charge_before": 1, "captures": "hole", "zero_phonon_line_eV": 3.87, "relaxation_energy_eV": 2.44, "mean_phonon_energy_meV": 96, "huang_rhys_factor": 25.4, "classical_barrier_to_nonradiative_capture_eV": 0.21, "emission_peak_if_radiative_eV": 1.43, "emission_width_at_300_K_eV": 1.17}}, "ground_state": {"method": "r²SCAN", "program": "our DFT code", "energy_above_hull_meV_per_atom": 0, "magnetic_order": "none"}, "notes_on_the_results": {"notes": ["Charges from +2 to 0 were calculated, in a supercell of 108 atoms whose images lie 10.6 Å apart. There, at one mean-value k-point, away from Γ, VASP relaxed nine defect structures with PBEsol, and then, with r²SCAN, the best at each charge that the defect held. A relaxation stops, often at its first step in the second functional, once it is predicted to gain under 4 meV more in the first or 8 meV in the second, and that gain is counted. One that runs out of steps may have up to 50 meV left. The size correction (after Kumagai and Oba) uses a static permittivity of 7.6 to 8.7 by axis. Of three sites it is on the one that is lowest at a charge of +2, by 0.59 and 1.93 eV in PBEsol. Its other charges were started only there, and on another site its levels may differ. Of the eight sites that O has, only three were calculated.", "Aligned by the mean electrostatic potential, HSE06's valence-band top lies 0.88 eV below r²SCAN's, and its conduction-band bottom 0.29 eV above r²SCAN's, whose gap is 6.21 eV with the supercell's settings. Unless it is said below, a deep level stays put while those edges move, so its depth changes by that edge's shift.", "The level (+2/0) takes more than one electron at once (negative U), and there the charge +1 lies 0.39 eV higher.", "At a charge of +2, its 2 nearest B (at first 1.45 Å away) move about 0.4 Å outwards. At a charge of 0, its 2 nearest B (at first 1.45 Å away) move about 0.25 Å inwards.", "At a charge of +1 the defect can capture a hole from the valence-band top, which frees 3.87 eV. The atoms then move, by 3.3 amu^½ Å in mass-weighted distance, and give 2.44 eV to phonons, so the emission peaks at 1.43 eV. Of that relaxation, 0.40 eV is the correction for the cell's size, mostly for the ions' polarisation beyond it. The motion and its forces are only those within the cell. By the forces that set off that motion, the phonons' mean energy is 96 meV, and so the Huang–Rhys factor is 25. That makes the band 1.14 eV wide at half its height in the cold, and 1.17 eV at 300 K. The two states' parabolas cross 0.21 eV up, which is the classical barrier to capture without light. Any error in HSE06's gap passes into these energies. This capture is at the level (+2/+1), 3.87 eV above the valence-band top and 3.50 eV below the conduction-band bottom. That isn't among the levels above, since the state at a charge of +1 misses being stable by 0.39 eV where it comes nearest. In that state, with one unpaired electron and 55% of the atoms' spin on two B, its 2 nearest B (at first 1.45 Å away) move about 0.1 Å outwards. Stiff modes rule the phonons' mean energy, so the Huang–Rhys factor is a lower bound. The hole is taken from its band's edge, though by this method it first traps itself in this crystal, by 1.07 eV, which would lower the zero-phonon line by as much. In our tests in GaN, this method's emission peaks were 0.15 to 0.9 eV too low.", "No run was made at a negative charge, since the search stops where PBEsol shows no level of the defect's own for more electrons, so such a state isn't ruled out.", "O₂ is taken as no richer than at 1000 K and 1 bar, and all else is at 0 K. With the Fermi level less than 2.58 eV above the valence-band top its energy is below zero, so it would form until it had pushed the Fermi level back.", "HSE06 often makes so wide a gap too narrow, by a few tenths of an eV or, in the widest, by over 2 eV, so levels may lie further from one edge or both than is given, and one just inside the true gap may be missed. The edges' error also passes into the formation energies of charged states, and of those with a shallow or localised carrier."]}, "run_times": {"this_property": ["Our DFT code, r²SCAN single point (27 atoms, 36 k-points): 5 s on 16 vCPUs (AMD EPYC).", "Our DFT code, HSE06 single point with band energies (27 atoms, 24 k-points, bands at 3 k-points): 3.8 min on 16 vCPUs (Intel Xeon).", "Our DFT code, r²SCAN single point with band energies (27 atoms, 72 k-points, bands at 4 k-points): 12 s on 16 vCPUs (Intel Xeon).", "Our DFT code, r²SCAN DFPT Γ-point phonons, permittivity and Born charges with their ground state (27 atoms, 36 k-points, further k-points of its own for the field's response): 5 s on one H100 GPU.", "pydefect, finite-size charge corrections, 10 runs: 2 to 3 s each on 4 vCPUs, summing to 26 s.", "Its runs, timed or not, include those on the perfect crystal, and any on an element, but not those behind its hull of competing phases."]}}